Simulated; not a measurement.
{"formula": "CaBe2P2", "space_group": "P-3m1", "property": "dielectric response", "method": {"name": "r²SCAN perturbation theory, at 0 K", "program": "dft", "known_error": "In our tests against measurements, in r²SCAN, electronic permittivities of main-group and closed-shell compounds were typically 4% too high (65 crystals), and static ones under 20 were 4% off (85, mostly measured at room temperature)."}, "notes": ["In our tests on crystals that have gaps under 1.5 eV and no Pb or Bi, the electronic permittivity was up to 40% off.", "The indices and the reflectance, at normal incidence, hold well below the gap and above the vibrations, and the polarisability is by Clausius and Mossotti's relation. A single permittivity is a mean over directions, and the single index and the reflectance follow from the mean electronic permittivity. The principal indices are listed lowest first, and the birefringence is their spread.", "Tensors have x along a and y in the plane of a and b, and a Born tensor is that of the atom at its site's listed position, with a row for each direction of the field.", "The listed frequencies are harmonic, at Γ and transverse, with each degenerate set given once. Stability away from Γ wasn't calculated."], "caution": "Some of these results are doubtful; see the notes after them.", "structure": {"cell": {"a": 3.742, "c": 6.604}, "sites": [["Ca", "1a", 0, 0, 0], ["Be", "2d", "1/3", "2/3", 0.3777], ["P", "2d", "1/3", "2/3", 0.7158]], "relaxed_in": "r²SCAN", "starting_structure": "a calculated one from the Materials Project"}, "values": {"static_permittivity": 14.2, "electronic_permittivity": 8.61, "ionic_permittivity": 5.57, "refractive_index": 2.93, "principal_refractive_indices": [2.903, 2.903, 2.994], "birefringence": 0.09, "reflectance_below_the_gap": 0.242, "electronic_polarisability_Å3_per_formula_unit": 13.7, "static_permittivity_tensor": [[13.0, 0, 0], [0, 13.0, 0], [0, 0, 16.4]], "electronic_permittivity_tensor": [[8.43, 0, 0], [0, 8.43, 0], [0, 0, 8.96]], "born_charges_e": [{"site": "Ca", "mean": 2.56, "tensor": [[2.13, 0, 0], [0, 2.13, 0], [0, 0, 3.4]]}, {"site": "Be", "mean": 1.45, "tensor": [[1.51, 0, 0], [0, 1.51, 0], [0, 0, 1.33]]}, {"site": "P", "mean": -2.73, "tensor": [[-2.58, 0, 0], [0, -2.58, 0], [0, 0, -3.03]]}], "infrared_active_frequencies_cm-1": [205, 267, 465, 526], "permittivity_that_each_adds": [1.35, 2.09, 1.72, 0.41], "other_optical_frequencies_cm-1": [153, 345, 424, 480], "highest_polar_longitudinal_frequency_cm-1": 569}, "ground_state": {"method": "r²SCAN", "program": "dft", "energy_above_hull_meV_per_atom": 0, "magnetic_order": "none"}, "notes_on_the_results": {"notes": ["The k-mesh may be coarse for the vibrations. It wasn't refined further, since a small error in their forces would change the static permittivity by under 4%.", "Of the 5.57 that the ions add to the mean permittivity, 2.09 comes from the vibration at 267 cm⁻¹ (kinetic energy 63% Ca and 36% P), 1.72 from that at 465 cm⁻¹ (75% Be and 25% P) and 1.35 from that at 205 cm⁻¹ (66% Ca and 24% P). The polar vibrations' mean frequency, weighted by what each adds and taken over inverse squares, is 280 cm⁻¹.", "The lowest optical vibration's kinetic energy is 79% P and 21% Be, and the highest one's 85% Be and 12% P.", "The structure's symmetry forbids piezoelectricity.", "The remaining notes are on the crystal's structure and ground state.", "At its size, the gap in r²SCAN is typically 20 to 40% too narrow, by our tests, and can be under half the real one."]}, "run_times": {"this_property": ["r²SCAN DFPT Γ-point phonons, permittivity and Born charges with their ground state (5 atoms, 196 k-points, 600-point k-mesh for the density and further k-points of its own for the field's response): 53 s on 4 vCPUs (Intel Xeon)."]}}